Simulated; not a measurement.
{"formula": "Nb3Au", "space_group": "Pm-3n", "property": "relaxed structure and ground state", "method": {"name": "PBEsol", "program": "dft", "in_general": "The crystal is relaxed with density functional theory in a plane-wave PAW code, using PBEsol, a GGA functional, with spin. DFT starts from a learned potential's guess (PET-MAD or PET-OMat) where that lies near the starting structure, and from the starting structure too where the guess goes far. A few collinear magnetic orders are tried wherever a moment survives, and the relaxation keeps the starting symmetry unless such an order lowers it. All this is at 0 K, for perfectly ordered crystals, without zero-point energy, spin–orbit coupling, a Hubbard U or long-range dispersion forces."}, "structure": {"cell": {"a": 5.175}, "sites": [["Nb", "6c", 0.25, 0, 0.5], ["Au", "2a", 0, 0, 0]], "relaxed_in": "PBEsol", "starting_structure": "a measured one from the Crystallography Open Database", "before_relaxation": {"space_group": "Pm-3n", "cell": {"a": 5.208}, "sites": [["Nb", "6c", 0.25, 0, 0.5], ["Au", "2a", 0, 0, 0]]}}, "values": {"volume_Å3_per_atom": 17.32, "density_g_per_cm3": 11.4, "formation_energy_eV_per_atom": -0.133, "band_gap_eV": 0.0, "magnetic_order": "none"}, "measured": ["Measured at an unlisted temperature: a = 5.208 Å (Flükiger et al., Physics Letters A, 1969; COD 1510254). The relaxed volume is 1.9% smaller."], "notes_on_the_results": {"notes": ["Relaxed Nb₃Au: space group Pm-3n, 8 atoms in the primitive cell, 17.32 Å³ per atom, 11.40 g/cm³", "Neighbours: Nb has 10 Nb (2 at 2.59 and 8 at 3.17 Å) and 4 Au at 2.89 Å. Au has 12 Nb at 2.89 Å [icosahedron].", "Formation energy: −0.133 eV per atom, from bcc Nb (space group Im-3m) and fcc Au (space group Fm-3m).", "Magnetism: no moments. No lower state came from starting with parallel or opposed spins. The first, coarse run had moments, which died in the relaxation.", "Band gap (PBEsol): none, so it is a metal. The density of states at the Fermi level, averaged over about 0.1 eV, is 1.63 per eV per atom."]}, "run_times": {"this_calculation": ["PBEsol single point, 11 runs: from 5 s (8 atoms, 256 k-points, light settings) to 18 s (16 atoms, 128 k-points, spin-polarised, light settings) on 4 vCPUs, summing to 1.8 min.", "PBEsol relaxation, 2 runs (8 atoms, 256 k-points, spin-polarised, 5 steps): 8 to 12 s each on 4 vCPUs.", "PBEsol single point with band energies (8 atoms, 500 k-points, bands at 78 k-points): 11 s on 4 vCPUs (Intel Xeon).", "Together these used 9.3 vCPU-minutes."]}}